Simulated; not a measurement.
{"formula": "Sc4Zn3In", "space_group": "R-3m", "property": "optical response and colour of a metal", "method": {"name": "r²SCAN", "program": "dft", "known_error": "In our tests on 21 metals, its reflectance near 633 nm missed the measured one by 4 percentage points in the median, but by 19 to 28 in copper, TiN and AuAl₂, and in an earlier test by 38 in VN."}, "notes": ["The spectrum is that of independent particles, without local fields or spin–orbit coupling. The free electrons' damping isn't calculated, but taken as 0.1 eV. The transitions between bands are smeared by 0.1 eV, and their lifetimes, which would smooth peaks and dips, are left out.", "A reflectance is a flat surface's at normal incidence, and the colour is that of its mirror reflection in daylight. They and ε are means over polarisations. The film is free-standing and has that mean ε, and the sunlight is AM1.5G. The sphere is far smaller than the wavelength, and a value for a range is a mean over photon energy.", "The lowest plasmon is taken as the first energy at which ε₁ rises through zero with an ε₂ under 2, or under 5 if that zero is sharp. The strongest peak of energy loss can lie far higher. Over 8 eV ε₁ often grazes zero, so the plasmon can be many eV wide, and another zero could have counted. Its energy hasn't been tested against measurement."], "structure": {"cell": {"a": 4.791, "c": 23.503}, "sites": [["Sc", "6c", 0, 0, 0.12], ["Sc", "6c", 0, 0, 0.3704], ["Zn", "3a", 0, 0, 0], ["Zn", "6c", 0, 0, 0.2496], ["In", "3b", 0, 0, 0.5]], "relaxed_in": "r²SCAN", "starting_structure": "a calculated one from the Alexandria database"}, "values": {"unscreened_plasma_energy_of_free_electrons_eV": 3.42, "least_unscreened_plasma_energy_over_polarisations_eV": 3.23, "polarisation_of_plasmon_and_onset": "none, as they are those of the mean ε", "lowest_plasmon_eV": 13.25, "interband_onset_eV": null, "reflectance_percent": {"450 nm": 47, "550 nm": 50, "633 nm": 54, "650 nm": 54}, "permittivity_at_633_nm": {"ε1": -0.05, "ε2": 20}, "interband_ε2": {"0.5 eV": 18, "0.75 eV": 7.5, "1 eV": 9.3, "1.25 eV": 22, "1.5 eV": 25, "2 eV": 19, "3 eV": 13, "5 eV": 7.4}, "plasmonic_quality_−ε1/ε2_at_633_nm": 0.0, "colour_CIELAB": {"L*": 76, "a*": 2, "b*": 3, "C*": 4}, "sunlight_absorbed_by_an_opaque_piece_percent": 48, "daylight_through_a_10_nm_film_percent": 27, "width_of_hyperbolic_range_eV": 0.0, "absorption_of_a_small_sphere_in_water_um2_per_um3": {"400 to 700 nm": 16, "700 to 1350 nm": 4.6}, "mean_interband_ε2_from_800_to_2500_nm": 15}, "ground_state": {"method": "r²SCAN", "program": "dft", "energy_above_hull_meV_per_atom": 9, "magnetic_order": "none"}, "notes_on_the_results": {"notes": ["The free electrons' plasma energy is 3.42 eV (3.5 across c and 3.2 along c). The mean ε₁ first rises through zero at 0.84 eV, but with an ε₂ of 9.7 that is too damped to count as a plasmon. The lowest zero that is sharp, or has little loss, is the plasmon at 13.25 eV.", "Up to 8 eV, the mean ε₂ of the transitions between bands has local peaks of 26 at 1.4 eV, 11 at 5.9 eV and 3.8 at 7.6 eV. It is already over 1 at 0.3 eV, the lowest energy that is looked at, so no onset is given. A clear window, in which it stays under 1 just above the plasmon, is looked for only where the plasmon lies under 5 eV.", "At 633 nm, by axis, ε is −0.42 + 20i across c and 0.70 + 20i along c.", "Between 0.5 and 5 eV, a small sphere of it in water absorbs with its most prominent peak at 0.81 eV, where its cross-section for each volume is 8.9 μm² per μm³ and ε is −3.7 + 8.5i for the polarisation that absorbs most. By 5 eV that cross-section has risen further, to 58. The sphere's plasmon needs ε₁ near −3.5 and a small ε₂.", "From 4.55 eV to 4.94 eV, ε₁ is negative for one polarisation and positive for another, and that is the widest of several such stretches. But to count as hyperbolic it has to be larger in size than ε₂ in both, and no such range is 0.05 eV wide. Within that stretch it comes nearest at 4.58 eV, where ε is −0.22 + 7.6i across c and 0.21 + 7.3i along c."]}, "run_times": {"this_property": ["r²SCAN single point with independent-particle optics (8 atoms, 500 k-points, 66 empty bands, k·p interpolation between the k-points): 28 min on 4 vCPUs (AMD EPYC)."]}}